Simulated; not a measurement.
{"formula": "YScPdAg", "space_group": "P4mm", "property": "relaxed structure and formation energy", "method": {"name": "r²SCAN", "program": "dft", "known_error": "On alloys and other crystals with few anions or none in our tests, it missed measured formation enthalpies by 0.05 eV per atom and volumes by 1.5% on average. Its competing phases and elements may have used any of our builds. Put on one zero, their energies agreed within 0.13 meV per atom in nine of ten, but about one magnetic run in fifty ended in another state."}, "notes": ["A learned potential took the relaxation's first steps, and DFT finished it. No distortion of lower symmetry was looked for, except any that an order of spins or orbitals brings, so the crystal may be unstable against one.", "The hull is built from a list of measured and predicted phases of these elements, in the same method. Most of those were relaxed by a learned potential and then loosely by DFT, which in a few left the potential's cell as it was.", "In our tests the cohesive energies of 22 transition metals missed by 0.4 eV per atom on average, and a compound carries its elements' errors in proportion.", "The states at the Fermi level are averaged over about 0.1 eV.", "Our list of phases has no other structure of this formula, so none was compared."], "values": {"formation_energy_eV_per_atom": -0.583, "energy_above_hull_meV_per_atom": 33, "cohesive_energy_eV_per_atom": 4.36, "band_gap_eV": 0.0, "states_at_fermi_level_per_eV_per_atom": 0.77, "unenhanced_sommerfeld_coefficient_mJ_per_K2_per_mol_of_atoms": 1.81, "density_g_per_cm3": 6.98, "volume_Å3_per_atom": 20.7, "magnetic_order": "none", "dimensions_of_bonding": 3, "is_polar": true, "nearest_neighbours_Å": {"Sc–Pd": 2.85, "Sc–Ag": 2.94, "Y–Pd": 3.06}, "neighbours": {"Y": "4 Pd at 3.06 Å, 4 Ag at 3.15 Å, 2 Sc at 3.33 and 3.66 Å and 4 Y at 3.44 Å", "Sc": "4 Pd at 2.85 Å, 4 Ag at 2.94 Å, 2 Y at 3.33 and 3.66 Å and 4 Sc at 3.44 Å", "Pd": "4 Sc at 2.85 Å, 4 Y at 3.06 Å, 1 Ag at 3.14 Å and 4 Pd at 3.44 Å", "Ag": "4 Sc at 2.94 Å, 1 Pd at 3.14 Å, 4 Y at 3.15 Å and 4 Ag at 3.44 Å"}, "lowest_mixture_of_other_formulas": [{"formula": "YAg", "space_group": "Pm-3m", "share_of_atoms": 0.5, "formation_energy_eV_per_atom": -0.323, "structure_is_from": "the Materials Project"}, {"formula": "ScPd", "space_group": "Pm-3m", "share_of_atoms": 0.5, "formation_energy_eV_per_atom": -0.908, "structure_is_from": "the Materials Project"}], "energy_above_that_mixture_meV_per_atom": 33}, "structure": {"cell": {"a": 3.44, "c": 6.999}, "sites": [["Y", "1a", 0, 0, 0], ["Sc", "1a", 0, 0, 0.4764], ["Pd", "1b", 0.5, 0.5, 0.2645], ["Ag", "1b", 0.5, 0.5, 0.713]], "relaxed_in": "r²SCAN", "before_relaxation": {"source": "a calculated one from the Alexandria database", "space_group": "P4mm", "cell": {"a": 3.458, "c": 7.047}, "sites": [["Y", "1a", 0, 0, 0], ["Sc", "1a", 0, 0, 0.48], ["Pd", "1b", 0.5, 0.5, 0.2654], ["Ag", "1b", 0.5, 0.5, 0.7158]]}}, "notes_on_the_results": {"notes": ["The formation energy is relative to hcp Y (ferromagnetic in r²SCAN, unlike the real metal; the moments lower that metal by about 40 meV per Y atom), hcp Sc (ferromagnetic in r²SCAN, unlike the real metal; the moments lower that metal by about 40 meV per Sc atom), fcc Pd (ferromagnetic in r²SCAN, unlike the real metal; the moments lower that metal by about 10 meV per Pd atom) and fcc Ag.", "No lower state came from starting with parallel or opposed spins."]}, "run_times": {"relaxation_and_ground_state": ["The learned potential PET-MAD, first guess at the structure, which DFT may not use (4 atoms): 10 s on 4 vCPUs (Intel Xeon).", "r²SCAN single point, 16 runs: from 6 s (4 atoms, 384 k-points, light settings) to 30 s (8 atoms, 192 k-points, spin-polarised, light settings) on 4 vCPUs (AMD EPYC), summing to 3.7 min.", "r²SCAN relaxation (4 atoms, 432 k-points, 8 steps): 21 s on 4 vCPUs (AMD EPYC).", "r²SCAN relaxation (4 atoms, 2,560 k-points, 6 steps): 15 s on 16 vCPUs (AMD EPYC).", "r²SCAN single point with band energies (4 atoms, 512 k-points, bands at 234 k-points): 19 s on 4 vCPUs (AMD EPYC).", "Together these used 22 vCPU-minutes."]}}